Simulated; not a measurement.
{"formula": "CsHgPd2F8", "space_group": "P-1", "property": "refractive index and optical absorption", "method": {"name": "r²SCAN by independent particles, moved to HSE06's gap, without excitons, local fields, phonons or spin–orbit coupling", "program": "dft", "known_error": "We have no test on magnets, and in our tests on 54 other crystals with direct gaps over 1.2 eV, it missed the refractive index measured below the gap by 3% on average."}, "notes": ["Spin–orbit coupling, which is left out, may change the gap and this spectrum.", "The onsets share the error of HSE06's gap. We have no test on such magnets, and in our tests on 44 magnetic insulators of 3d metals HSE06 missed the measured gap by 0.7 eV on average.", "Coordinates of k are in the reciprocal axes of the conventional cell.", "The remaining notes are on the crystal's structure and ground state.", "r²SCAN can choose the wrong magnetic order, or give one to a crystal that really has none."], "caution": "Some of these results are doubtful; see the notes after them.", "structure": {"cell": {"a": 4.445, "b": 5.182, "c": 9.328, "alpha": 94.08, "beta": 89.21, "gamma": 97.79}, "sites": [["Cs", "1a", 0, 0, 0], ["Hg", "1b", 0, 0, 0.5], ["Pd", "2i", 0.4878, 0.5086, 0.3045], ["F", "2i", 0.111, 0.2656, 0.3188], ["F", "2i", 0.1382, 0.2467, 0.7119], ["F", "2i", 0.4047, 0.7182, 0.4824], ["F", "2i", 0.4343, 0.6701, 0.8762]], "relaxed_in": "r²SCAN", "starting_structure": "a calculated one from the Alexandria database"}, "values": {"refractive_index_at_long_wavelengths": 2.26, "electronic_permittivity": 5.11, "refractive_index_at_589_nm": 1.61, "refractive_index_at_589_nm_by_polarisation": {"at 8° from c": 1.19, "at 36° from a": 1.71, "at 43° from b": 1.86}, "birefringence_at_long_wavelengths": 1.33, "birefringence_at_589_nm": 0.676, "abbe_number": null, "onset_of_direct_absorption_at_1_per_μm_eV": 0.79, "onset_above_band_gap_eV": 0.06, "onset_of_direct_absorption_at_10_per_μm_eV": 0.81, "direct_absorption_at_589_nm_per_μm": 0, "efficiency_of_an_ideal_solar_cell_0.5_μm_thick_by_direct_absorption_percent": 13.2}, "ground_state": {"method": "r²SCAN", "program": "dft", "energy_above_hull_meV_per_atom": 89, "magnetic_order": "ferromagnetic", "kind_of_order_is_decided_in_this_method": false}, "notes_on_the_results": {"notes": ["Every transition is moved up by 0.43 eV, which makes the least direct gap 0.79 eV, as in HSE06. The band gap in HSE06 is 0.73 eV, and without phonons nothing is absorbed between the two.", "The transition across r²SCAN's least direct gap, at the zone-boundary point k = (0.5, 0, 0.5), is weak: its Kane energy 2|p|²/m is 0.04 eV, as a mean over polarisations. No transition at that point up to 3.0 eV higher has a mean Kane energy of 1 eV. But absorption is strong just above that gap, so the transition across the least direct gap doesn't describe the edge.", "Some polarisation reaches 1 per μm at 0.79 eV, and at 1.28 eV all of them do, a spread of 0.50 eV. The first polarisation lies nearly perpendicular to the ab plane and the last at 42° from b, 69° apart. In between, the strongest absorption falls back to 0.08 per μm, at 1.14 eV.", "Up to 8 eV, the mean ε₂, smoothed by 0.1 eV, has 5 peaks, of which the lowest in energy and the most prominent are 8.6 at 0.9 eV, 2.7 at 1.4 eV, 0.99 at 3.1 eV and 4.3 at 6.2 eV.", "The mean index rises by 0.2763 from 656 to 486 nm, for an Abbe number of 2.2, which doesn't count, since the crystal absorbs at or near those wavelengths.", "Sunlight (AM1.5G) offers 59.2 mA/cm² above the band gap of 0.73 eV, of which a film 500 nm thick on a mirror, with no reflection at its front, absorbs 33.2 by direct transitions. With only the radiative loss of a perfect absorber with that gap, a film's efficiency would be 13.2%. That is as uncertain as the absorption near the edge.", "The shift exceeds the gap that it corrects, so the strength of the absorption near the edge is uncertain. Where that absorption is strong, the index is uncertain too, even at long wavelengths. In a magnet one shift for all transitions is crude, and those within an ion's own shell, which colour many such crystals, are missing. If p, d or f levels of Hg form a band edge, spin–orbit coupling mixes them, which can brighten a weak or forbidden transition, though not one that parity forbids, and can shrink the spread between polarisations.", "The remaining notes are on the crystal's structure and ground state.", "The magnetic order is undecided, since the lowest states are too close to rank with confidence.", "The gap depends on the order: in r²SCAN and on the same k-points, another state, with opposed spins and no net moment, has a gap that is 0.08 eV wider.", "In r²SCAN, a gap as narrow as this crystal's is often half the real one, or less."]}, "run_times": {"this_property": ["HSE06 single point with band energies, 2 runs (12 atoms, 32 k-points, bands at 4 k-points, spin-polarised): 48 to 52 s each on 16 vCPUs (Intel Xeon).", "PBEsol+U single point, 2 runs (12 atoms, 18 k-points, spin-polarised): 9 to 10 s each on 4 vCPUs (Intel Xeon).", "PBEsol+U search for the lowest filling of the orbitals (12 atoms, 18 k-points, spin-polarised, light settings): 55 s on 4 vCPUs (Intel Xeon).", "r²SCAN single point with independent-particle optics (12 atoms, 192 k-points, 114 bands, k·p interpolation between the k-points, spin-polarised): 75 s on 16 vCPUs (Intel Xeon).", "r²SCAN single point with independent-particle optics (12 atoms, 192 k-points, 1 k-point for the optics, 25 empty bands, spin-polarised): 79 s on 16 vCPUs (Intel Xeon).", "Together these used 73 vCPU-minutes."]}}